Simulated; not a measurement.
{"material": "amorphous Sb₁₉Sn₁₁Te₆₄S₆", "family": "selector and phase-change alloys", "design": {"base": "Te", "second": "S", "second_percent": 6, "third": "Sb", "third_percent": 19, "fourth": "Sn", "fourth_percent": 11}, "nominal_atomic_percent": {"S": 6.0, "Sb": 19.0, "Sn": 11.0, "Te": 64.0}, "method": "One cell of this glass, which learned potentials quenched from the melt and DFT then relaxed. One cell's values scatter about the glass's. The melts were cooled under a load, which was chosen to bring six trial glasses near their measured densities. So fast a quench leaves more disorder than a real glass has, and the composition may really crystallise or unmix. VASP then calculated the cells in r²SCAN+rVV10 at one k-point, without spin. A cell counts as relaxed if no force is over 0.15 eV/Å. A learned potential proposes how the ions follow a strain or a field, and directions in which it slides are pinned. That can leave one cell's modulus a fifth too high. The moduli are Voigt's averages, an upper bound. Neighbours are counted within 0.4 Å of the sum of their covalent radii but not across four-membered rings, and their means are over the atoms. The mean bond length averages each kind of bond's median. The formation energy is from the elements' crystals and molecules, whose runs had their own cutoff and k-meshes, with no correction. The electrons' responses are plain r²SCAN's. The spectrum is of independent electrons on a finer mesh, with the empty bands raised by HSE06's shift. Tauc's line is fitted where α is 100,000 to 400,000 per cm. The index is at 1550 nm, from that spectrum alone. The index leaves out the defects' absorption, below the Tauc gap or under 0.25 eV in r²SCAN. A nearly gapless cell's index can be a fifth from the others'.", "check_against_measurements": {"summary": "Against measurements on chalcogenide films and glasses, this method's mean error, and its root-mean-square error in a change, were: density 3% low and 4% (32 cases, and 1 with no value); Young's modulus 14% low and 20% (32 cases); index 7% high and 11% (18 cases); dielectric constant κ 4% high and 24% (8 cases, and 2 with no value); Tauc gap 22% low and 29% (27 cases). Over amorphous materials of all sorts, they were 1% high and 2% for 50 bond lengths, and 1% high and 13% for 53 coordination numbers. Between like materials the Tauc gap did no better than predicting no change. There were too few cases to judge dielectric constant κ. No formation energy or thermal conductivity was compared.", "properties": {"density": {"bar": "met", "least_change_taken_as_resolved": "10%"}, "Young's modulus": {"bar": "missed, with an error in a change of 20%, against a bar of 13% and 44% for predicting no change", "least_change_taken_as_resolved": "22%"}, "refractive index": {"bar": "missed, with an error in a change of 11%, against a bar of 3.5% and 22% for predicting no change", "least_change_taken_as_resolved": "13%"}, "mean bond length": {"bar": "missed, with an error in a change of 2.7% among films, against a bar of 2% and 22% for predicting no change", "least_change_taken_as_resolved": "4%"}, "mean coordination number": {"bar": "missed, with an error in a change of 13% (15% among films), against a bar of 10% and 69% for predicting no change", "least_change_taken_as_resolved": "17%"}}, "failed": {"Tauc gap, between like materials": "an error in a change of 29%, against a bar of 9% and 24% for predicting no change"}}, "atoms_in_the_cell": {"S": 6, "Sb": 20, "Sn": 11, "Te": 66}, "density_g_per_cm3": 5.744, "youngs_modulus_gpa": 22.215, "mean_coordination": 2.777, "mean_bond_length_angstrom": 2.911, "formation_energy_ev_per_atom": -0.025, "refractive_index": 5.081, "tauc_gap_ev": 0.335, "bulk_modulus_gpa": 19.711, "shear_modulus_gpa": 8.465, "hse06_gap_between_levels_at_gamma_ev": 0.281, "failures": ["It gave no response to a field. Its gap in r²SCAN is under 0.25 eV, which is too narrow for a finite field."], "structure_from_the_learned_potential": {"cubic_cell_side_angstrom": 15.146, "positions_angstrom": {"S": [[10.883, 9.809, 11.142], [3.358, 7.734, 12.528], [7.224, 14.904, 1.088], [6.89, 10.244, 11.638], [0.117, 14.775, 0.233], [2.875, 11.463, 2.714]], "Sb": [[8.309, 4.197, 12.575], [8.157, 8.427, 6.075], [7.052, 10.41, 14.964], [0.04, 12.331, 1.036], [6.546, 3.182, 6.749], [2.195, 6.596, 10.698], [5.689, 2.342, 0.68], [3.654, 0.952, 4.663], [9.6, 14.605, 0.479], [14.757, 11.009, 7.859], [7.699, 0.521, 9.781], [5.092, 9.236, 3.002], [10.422, 2.027, 6.538], [13.823, 6.296, 3.114], [12.86, 10.879, 4.636], [13.734, 10.111, 12.408], [2.865, 11.647, 5.188], [7.881, 10.689, 9.273], [13.993, 3.592, 0.179], [7.827, 0.065, 3.626]], "Sn": [[12.016, 8.422, 9.545], [3.936, 9.925, 11.185], [3.14, 14.923, 13.702], [7.149, 12.891, 12.279], [2.882, 3.965, 7.199], [4.817, 13.12, 1.982], [12.367, 7.747, 14.464], [13.671, 14.329, 13.564], [6.526, 6.412, 0.186], [4.307, 5.278, 3.464], [8.74, 8.095, 11.989]], "Te": [[1.868, 3.758, 4.44], [0.697, 13.475, 5.801], [14.05, 4.181, 11.478], [3.391, 8.281, 8.834], [11.543, 5.655, 9.749], [12.157, 0.245, 9.758], [0.385, 5.138, 7.956], [8.457, 11.291, 6.103], [2.547, 7.576, 3.001], [0.717, 5.309, 1.375], [5.105, 13.876, 10.321], [1.183, 8.572, 14.851], [10.926, 10.195, 2.667], [2.47, 2.197, 10.709], [14.191, 2.474, 7.027], [9.272, 13.37, 10.163], [13.079, 12.283, 10.742], [1.231, 6.51, 5.371], [11.567, 8.522, 6.752], [14.693, 1.463, 9.63], [3.935, 1.325, 7.513], [13.848, 13.319, 3.435], [5.896, 2.552, 3.804], [4.714, 12.525, 14.131], [7.52, 3.974, 9.404], [9.016, 4.405, 3.507], [0.902, 2.849, 12.956], [14.193, 9.147, 1.421], [8.961, 8.281, 14.974], [1.832, 12.61, 8.444], [10.263, 13.645, 3.079], [13.063, 3.677, 4.251], [14.826, 8.847, 9.847], [10.124, 1.789, 3.345], [7.704, 7.824, 8.818], [0.728, 9.54, 5.633], [3.294, 0.635, 1.336], [0.286, 13.646, 11.499], [4.684, 8.732, 0.121], [4.102, 4.682, 0.491], [12.569, 0.01, 6.665], [5.495, 9.556, 6.019], [10.712, 5.761, 12.567], [7.242, 11.209, 2.503], [5.365, 11.769, 8.447], [8.212, 0.326, 6.71], [1.172, 10.973, 13.302], [4.062, 4.41, 10.18], [8.873, 4.814, 6.259], [11.797, 0.968, 12.656], [10.008, 2.464, 9.539], [13.939, 1.816, 2.352], [12.68, 12.024, 14.824], [14.639, 6.563, 12.913], [5.196, 13.727, 4.964], [6.822, 6.919, 3.127], [5.016, 5.673, 6.514], [7.884, 0.683, 12.768], [6.315, 6.172, 12.401], [11.117, 11.949, 6.73], [5.337, 1.773, 12.919], [8.333, 3.967, 0.262], [9.403, 12.224, 14.129], [11.91, 5.421, 1.127], [10.693, 7.57, 3.472], [12.529, 5.889, 6.883]]}}, "structure_relaxed_by_dft": {"cubic_cell_side_angstrom": 15.286, "positions_angstrom": {"S": [[11.04, 9.891, 11.181], [2.925, 7.13, 12.821], [7.179, 14.932, 1.167], [7.094, 10.508, 11.721], [0.208, 14.939, 0.208], [3.018, 11.563, 2.695]], "Sb": [[8.464, 4.38, 12.745], [8.191, 8.731, 6.165], [7.087, 10.506, 15.181], [0.245, 12.294, 0.795], [6.637, 3.172, 6.862], [1.861, 6.535, 10.586], [5.661, 2.252, 0.725], [3.779, 1.022, 4.724], [9.553, 14.694, 0.437], [14.909, 11.155, 7.949], [7.661, 0.501, 9.811], [4.971, 9.245, 2.944], [10.643, 2.017, 6.736], [14.058, 6.176, 3.226], [13.324, 10.464, 4.132], [13.747, 10.306, 12.358], [2.879, 11.799, 5.158], [8.113, 10.824, 9.438], [13.81, 3.424, 0.223], [8.023, 0.197, 3.691]], "Sn": [[12.055, 8.408, 9.571], [3.708, 10.589, 10.417], [3.19, 14.991, 13.782], [7.289, 13.037, 12.331], [2.921, 3.96, 7.392], [5.023, 13.215, 1.96], [12.336, 8.938, 0.214], [13.987, 14.647, 13.609], [6.468, 6.352, 0.235], [4.402, 5.279, 3.515], [8.885, 8.179, 12.121]], "Te": [[1.948, 3.836, 4.512], [0.718, 13.715, 5.43], [14.515, 4.411, 11.958], [3.498, 8.107, 8.922], [11.688, 5.656, 9.858], [12.165, 0.569, 10.178], [0.348, 5.129, 7.902], [8.781, 11.547, 6.187], [2.549, 7.477, 2.911], [0.447, 5.267, 1.189], [5.176, 13.913, 10.396], [1.246, 8.157, 14.198], [10.838, 10.393, 2.531], [2.445, 2.065, 10.815], [14.444, 2.229, 7.294], [9.422, 13.618, 10.363], [13.343, 12.61, 10.689], [1.311, 6.502, 5.404], [11.894, 8.664, 6.777], [14.821, 1.869, 10.09], [3.905, 1.282, 7.589], [14.174, 13.175, 3.417], [6.033, 2.573, 3.8], [4.893, 12.67, 14.229], [7.202, 3.891, 9.59], [9.112, 4.488, 3.601], [0.605, 2.711, 13.691], [14.83, 9.382, 1.779], [8.923, 8.355, 15.12], [1.959, 12.453, 8.774], [10.457, 13.814, 2.932], [13.319, 3.509, 4.177], [14.877, 8.953, 9.871], [10.308, 1.907, 3.355], [7.958, 7.999, 8.901], [0.748, 9.686, 5.665], [3.343, 0.327, 1.351], [0.436, 13.801, 11.502], [4.683, 8.797, 0.052], [4.054, 4.592, 0.588], [12.718, 15.197, 7.078], [5.477, 9.611, 6.079], [10.934, 5.956, 12.78], [7.228, 11.28, 2.594], [5.557, 11.769, 8.342], [8.423, 0.311, 6.691], [1.21, 10.899, 13.184], [3.849, 4.404, 10.304], [8.97, 4.771, 6.361], [11.887, 1.104, 13.015], [9.901, 2.535, 9.614], [14.425, 1.675, 2.341], [12.937, 12.287, 14.89], [13.909, 7.07, 13.298], [5.285, 13.907, 4.875], [6.826, 6.972, 3.189], [5.059, 5.659, 6.557], [7.806, 0.819, 12.741], [6.328, 6.194, 12.567], [11.498, 11.795, 6.626], [5.23, 1.847, 13.072], [8.362, 3.879, 0.22], [9.447, 12.273, 14.268], [11.737, 6.262, 1.44], [10.632, 7.799, 3.517], [12.611, 5.876, 7.004]]}}, "run_times": ["melt and quench on a learned NEP in LAMMPS, and an anneal on PET-MAD-S 1.6, 6 runs (97 to 103 atoms): 889 to 1,090 s each on 4 vCPUs (AMD EPYC, Intel Xeon).", "r²SCAN+rVV10 relaxation in VASP, 6 runs (97 to 103 atoms): 939 to 6,195 s each on 16 vCPUs (AMD EPYC).", "a step, with no result, 4 runs: 102 to 154 s each on 16 vCPUs (AMD EPYC, Intel Xeon).", "r²SCAN+rVV10 elastic constants in VASP, 6 runs (97 to 103 atoms): 1,622 to 3,150 s each on 16 vCPUs (AMD EPYC).", "HSE06 levels in VASP, 4 runs (97 to 103 atoms): 247 to 557 s each on 16 vCPUs (AMD EPYC).", "r²SCAN optical spectrum in VASP, 4 runs (97 to 103 atoms): 917 to 1,444 s each on 16 vCPUs (AMD EPYC)."]}